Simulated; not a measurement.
{"formula": "HgCd2S3", "space_group": "Cc", "property": "point defect", "of": {"defect": "Hg on Cd's site", "site": ["Cd", "4a", 0.4985, 0.0829, 0.5002]}, "method": {"name": "r²SCAN+rVV10 supercell at one k-point, searched from several starting structures in PBEsol, corrected for its size, and set against HSE06's band edges", "program": "VASP 6.6.1, with our DFT code for the band edges and the permittivity, and pydefect 0.10.1 for the correction", "known_error": "This sort of defect wasn't checked systematically, but donors' levels deeper than 0.1 eV were 0.4 eV from measured ones on average, and anion vacancies' 0.6 eV; formation energies were 0.5 eV off for Schottky and Frenkel pairs, nearly all in halides, and a like calculation of neutral oxygen vacancies was 0.8 eV off."}, "notes": ["Charges from +2 to −2 were calculated, in a supercell of 48 atoms whose images lie 11.0 Å apart. There, at one mean-value k-point, away from Γ, VASP relaxed 16 defect structures with PBEsol, and then, with r²SCAN+rVV10, the best at each charge that the defect held. A relaxation stops, often at its first step in the second functional, once it is predicted to gain under 4 meV more in the first or 8 meV in the second, and that gain is counted. One that runs out of steps may have up to 50 meV left. The size correction (after Kumagai and Oba) uses a static permittivity of 11.8 to 12.6 by axis. Of two sites it is on the one that is lowest at a charge of 0, by 0.00 eV in PBEsol. Its other charges were started only there, and on another site its levels may differ.", "An electron that might trap itself beside it wasn't sought. Only the nearest neighbours are listed, so longer bonds may be left out.", "The remaining notes are on the crystal's structure and ground state.", "Without spin–orbit coupling, a narrow gap in r²SCAN+rVV10 of a compound of Sb, Te, Hg or Tl can be too wide as well as too narrow."], "structure": {"cell": {"a": 7.182, "b": 12.436, "c": 7.188, "beta": 109.53}, "sites": [["Hg", "4a", 0, 0.0841, 0], ["Cd", "4a", 0.0001, 0.25, 0.5002], ["Cd", "4a", 0.4985, 0.0829, 0.5002], ["S", "4a", 0.3729, 0.4159, 0.123], ["S", "4a", 0.3739, 0.2483, 0.6266], ["S", "4a", 0.3774, 0.0837, 0.1266]], "relaxed_in": "r²SCAN+rVV10", "starting_structure": "a calculated one from the Alexandria database"}, "values": {"host_band_gap_eV": 1.52, "stable_charges": [0], "transition_levels": [], "formation_energy_with_fermi_level_at_valence_band_top_eV": {"+2": 0.44, "0": 0.08}, "formation_energy_with_fermi_level_in_mid_gap_eV": 0.08, "growth_for_these_energies": {"favours_the_defect": "most", "chemical_potentials_from_elements_at_0_K_eV": {"Hg": 0.0, "Cd": -1.09}, "in_equilibrium_with": ["the phases into which the crystal would decompose, in its place", "solid HgS from the Materials Project"]}}, "ground_state": {"method": "r²SCAN+rVV10", "program": "our DFT code", "energy_above_hull_meV_per_atom": 18, "magnetic_order": "none"}, "notes_on_the_results": {"notes": ["Aligned by the mean electrostatic potential, HSE06's valence-band top lies 0.35 eV below r²SCAN+rVV10's, and its conduction-band bottom 0.28 eV above r²SCAN+rVV10's, whose gap is 0.89 eV with the supercell's settings. These values leave out spin–orbit coupling, which hardly changes the ground state's gap. Unless it is said below, a deep level stays put while those edges move, so its depth changes by that edge's shift.", "The defect is neutral at every Fermi level, with no level in the gap. No positive state was found to be stable in the gap (though the crossing (+2/0) lies only 0.18 eV inside the valence band).", "At a charge of 0, it has 4 S at 2.54 to 2.57 Å, where Cd had 4 S at 2.53 Å.", "At a charge of +2 it or the atoms near it can rearrange, but the best such structure that was found misses being stable by 0.36 eV where it comes nearest: it has 2 S at 2.37 Å, where Cd had 4 S at 2.53 Å (of which 2 S are now 2.90 to 2.95 Å away), and lies 1.1 Å off the site, and 2 S atoms have moved 1.0 to 1.1 Å off their sites.", "These energies put the crystal 18 meV per atom above its competing phases of other formulas, which is within the functional's error, so it is taken as level with them, which narrows the chemical potentials' range or fixes them."]}, "run_times": {"this_property": ["Our DFT code, r²SCAN single point, 2 runs (12 atoms): 10 s (32 k-points) and 32 s (135 k-points) on 4 vCPUs (AMD EPYC).", "Our DFT code, r²SCAN single point with band energies (12 atoms, 84 k-points, bands at 150 k-points): 22 s on 16 vCPUs (AMD EPYC).", "Our DFT code, r²SCAN single point with band energies, 2 runs (12 atoms): 18 s (4×4×4 k-mesh, bands at 4 k-points) and 33 s (84 k-points, bands at 5 k-points) on 4 vCPUs (AMD EPYC).", "Our DFT code, HSE06 single point (12 atoms, 63 k-points): 2.4 min on 16 vCPUs (AMD EPYC).", "Our DFT code, r²SCAN DFPT Γ-point phonons, permittivity and Born charges with their ground state (12 atoms, 84 k-points, 288-point k-mesh for the density and further k-points of its own for the field's response): 5.0 min on 16 vCPUs (AMD EPYC).", "pydefect, finite-size charge corrections, 14 runs: 2 to 3 s each on 4 vCPUs, summing to 34 s.", "Its runs, timed or not, include those on the perfect crystal, and any on an element, but not those behind its hull of competing phases."]}}